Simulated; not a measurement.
{"formula": "Rb3Na2HgF9", "space_group": "P-3m1", "property": "magnetic ordering temperature, exchange couplings and magnons", "method": {"name": "r²SCAN linear response, with a classical Monte Carlo", "program": "The DFT code and UppASD 6.0.2"}, "notes": ["These values belong to the calculated collinear order, which may well not be the real one, and another order would have others.", "The spins are turned slightly, with all the electrons free to relax, and the energy is mapped on E = −Σ J e·e over pairs of unit vectors, so a positive J favours parallel spins.", "The Curie–Weiss temperature is much rougher than an ordering temperature, and can have the wrong sign where couplings compete.", "A coupling's neighbours are the number of such pairs that an atom of its first site has, on average.", "An element's sites are numbered as they come in the structure.", "The values leave out spin–orbit coupling.", "The remaining notes are on the crystal's structure and ground state.", "Without a U, r²SCAN can turn an insulating oxide or halide with moments into a metal.", "r²SCAN can give a metal moments that are too large, or that the real one lacks, and can choose the wrong order."], "caution": "Some of these results are doubtful; see the notes after them.", "values": {"curie_temperature_K": 36, "mean_field_temperature_K": 43, "curie_weiss_temperature_K": 43, "model_keeps_the_order": true, "magnon_bandwidth_meV": 14, "spin_wave_stiffness_meV_Å2": 125, "exchange_stiffness_pJ_per_m": 0.4, "mean_spins_with_what_they_induce_μB": {"Hg": 2.0}, "chief_couplings": [{"pair": "Hg–Hg", "distance_Å": 6.18, "neighbours": 6, "J_meV": 1.01}, {"pair": "Hg–Hg", "distance_Å": 7.64, "neighbours": 2, "J_meV": 0.52}, {"pair": "Hg–Hg", "distance_Å": 9.82, "neighbours": 12, "J_meV": 0.27}, {"pair": "Hg–Hg", "distance_Å": 10.7, "neighbours": 6, "J_meV": 0.04}]}, "structure": {"cell": {"a": 6.177, "c": 7.638}, "sites": [["Rb", "1a", 0, 0, 0], ["Rb", "2d", "1/3", "2/3", 0.2847], ["Na", "2d", "1/3", "2/3", 0.8381], ["Hg", "1b", 0, 0, 0.5], ["F", "3e", 0.5, 0, 0], ["F", "6i", 0.1596, 0.8404, 0.6591]], "relaxed_in": "r²SCAN", "starting_structure": "a calculated one from the Alexandria database"}, "ground_state": {"method": "r²SCAN", "program": "dft", "energy_above_hull_meV_per_atom": 22, "magnetic_order": "ferromagnetic"}, "notes_on_the_results": {"notes": ["No d or f shell in it has a moment of over 0.25 μB, so the model takes the atoms with the largest moments for its spins. Such moments needn't act as rigid spins, so its temperatures may be far off.", "An oxide or a halide without a gap is often a false metal, whose couplings can be far from the real crystal's.", "In this calculation it is a metal. The moment on F2 (0.20 μB) counts as induced, and not as a spin. Induced moments are by Hirshfeld's partitioning.", "All of one atom's couplings add up to: Hg +11.1 meV. The model fades them out between 12 and 24 Å, and each sum is of the faded ones, though the chief couplings are given whole.", "In the model this order is stable against every small turn, so no spiral, canting or other order lies lower.", "The magnons are from linear spin-wave theory without anisotropy. The higher magnons would be broadened by the electrons' spin flips.", "The response is on a k-mesh of 448 points, with a smearing of 0.1 eV. The DFT code warned that this smearing is too wide for a gap on that mesh, so the couplings may be far from those at 0 K.", "A metal's distant couplings converge slowly. In our test on 142 metals of up to 16 atoms, by the force theorem, a k-mesh 1.5 times as fine, with the couplings faded out by 36 Å, changed the mean-field temperature by a median 1%. It changed those stiffnesses and magnon speeds that we would give as values by a median 3%, and one in ten by over 14%, and it reversed the order's stability against small turns in 9 of the metals.", "The remaining notes are on the crystal's structure and ground state.", "The Hg ions lie on a symmetry axis and, by a rough count from the net moment, may have their d level partly filled. Uniform strains that split it led to no clearly lower state, but no run started from a Jahn–Teller distortion that alternates from ion to ion. So r²SCAN could have missed a gap that needs such a distortion, or an order of the orbitals or charges.", "The ground state's Fermi level lies about 0.2 eV below a gap of about 4.4 eV, with 2 holes between them for every 15 atoms."]}, "run_times": {"this_property": ["r²SCAN single point (15 atoms, 72 k-points, spin-polarised, light settings): 19 s on 4 vCPUs (Intel Xeon).", "r²SCAN single point with exchange couplings (15 atoms, 448 k-points, spin-polarised): 17 min on 8 vCPUs (Intel Xeon).", "UppASD, classical Heisenberg Monte Carlo temperature scan with the model's ground state and spin waves (1 spin and 120 couplings per cell, supercells of some thousands of spins): 1.9 min on 2 vCPUs (AMD EPYC).", "Together these used 2.3 vCPU-hours."]}}